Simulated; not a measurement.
{"formula": "Cu2MnAlSe4", "space_group": "I-42m", "property": "magnetic moments under pressure", "method": {"name": "r²SCAN, from cells of slightly less and more volume with the shape and atoms relaxed, at 0 K", "program": "dft", "known_error": "In our tests of r²SCAN on three strongly magnetic metals, the net moment's fall with pressure was within 12% of the measured one in two of them, but three times too small in YFe₂, and in 29 crystals whose d ln m/d ln V was 1 or more, another meta-GGA found no magnetic order in half, and typically differed by a factor of two in the rest."}, "notes": ["The remaining notes are on the crystal's structure and ground state.", "Without a U, r²SCAN can turn an insulating sulfide or selenide with moments into a metal, as r²SCAN did GaV₄S₈ in our tests, though most such metals had no gap in HSE06 either.", "r²SCAN can give a metal moments that are too large, or that the real one lacks, and can choose the wrong order."], "caution": "The crystal's structure or ground state is in some doubt; see the notes after the results.", "structure": {"cell": {"a": 5.619, "c": 11.164}, "sites": [["Cu", "4d", 0, 0.5, 0.25], ["Mn", "2a", 0, 0, 0], ["Al", "2b", 0, 0, 0.5], ["Se", "8i", 0.2426, 0.2426, 0.3716]], "relaxed_in": "r²SCAN", "starting_structure": "a calculated one from the Alexandria database"}, "values": {"log_moment_slope_with_log_volume": 0.48, "hydrostatic_bulk_modulus_GPa": 65.8}, "ground_state": {"method": "r²SCAN", "program": "dft", "energy_above_hull_meV_per_atom": 8, "magnetic_order": "ferromagnetic"}, "notes_on_the_results": {"notes": ["With 2% less and more volume (steps of 0.02 in ln V), and the shape and atoms relaxed, in the same magnetic order, the pressure changes by +1.38 and −1.26 GPa, which is a bulk modulus of 65.8 GPa. Each 1% of volume changes a by 0.32% and c by 0.36%.", "The integral of the spin density's size, which is 0.66 μB per atom, changes by −0.97% when squeezed and by +0.94% when stretched, so d ln m/d ln V is 0.48. The net moment doesn't change.", "The remaining notes are on the crystal's structure and ground state.", "The Mn ions lie on a symmetry axis and, by a rough count from the net moment, may have their d level partly filled. Uniform strains that split it led to no clearly lower state, but no run started from a Jahn–Teller distortion that alternates from ion to ion. So r²SCAN could have missed a gap that needs such a distortion, or an order of the orbitals or charges."]}, "run_times": {"this_property": ["r²SCAN relaxation in a fixed cell, 5 runs (8 atoms, 600 k-points, spin-polarised): from 22 s (2 steps) to 31 s (3 steps) on 16 vCPUs (AMD EPYC), summing to 2.1 min."]}}